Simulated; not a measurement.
{"title": "On bare α-Al₂O₃(0001), one Al atom takes 2 CH₃COO", "sort": "removal by an acid", "process": "A model of a step in thermal atomic layer etching. Materials and reagents are varied systematically, so this pair needn't be a known or workable etch.", "surface": "bare α-Al₂O₃(0001). The reacting atom is one of the top Al atoms, chosen for its low coordination. It starts with 3 O as neighbours.", "notation": "Each energy is that of its equation's right side less the left, so it's negative where energy is released. What isn't in square brackets is a gas.", "series": [{"series": "On oxides, a metal atom takes 2 CH₃COO", "what_changes": "the surface", "here": "bare α-Al₂O₃(0001)"}, {"series": "On bare α-Al₂O₃(0001), one Al atom takes 2 of an anionic ligand", "what_changes": "the ligand", "here": "CH₃COO"}, {"series": "On bare α-Al₂O₃(0001), one Al atom takes one CH₃COO after another", "what_changes": "their number", "here": 2}], "method": {"slab": "The slab was cut from the bulk crystal, with 4 Al–O₃–Al layers, of which the lowest is held. Its back is bare and relaxed. For this record DFT relaxed all but the 35 held atoms of the slab's 140 (Al₅₆O₈₄), in a periodic cell of 12.58 by 12.58 Å at 120° (1.37 nm²) that is 27.5 Å high.", "dft": "Plane-wave PAW DFT in our DFT code, with a cutoff of 570 eV (around which the plane waves fade out), the Γ point alone, Gaussian smearing of 0.02 eV and a dipole correction. Each gas is one molecule in a box, at the same cutoff. Structures were converged on r²SCAN+rVV10's own forces, to 0.03 eV/Å unless a doubt says otherwise, by our optimiser, in which a learned potential only chooses the next point. Each energy is then a single point with a search for lower electronic states, magnetic ones included. The values in HSE06-D3(BJ), rev-vdW-DF2, RPBE and ωB97M-V are such single points on r²SCAN+rVV10's structures, and not those methods' own minima or saddles. RPBE has no dispersion term, so can put a state that dispersion binds, as it does a large adsorbed molecule, far too high.", "search": "Each changed surface was searched with the potential PET-MAD-S 1.6, learned from r²SCAN without spin, with D3(BJ) added, in 480 to 672 relaxations from random starts, short hot dynamics, ligands placed anew, hops of anions and hops of protons. Only forms in which every ligand is whole and bonded to the reacting atom, and no other metal atom has moved by over 1.6 Å, were counted. Those counts include a deeper search, from new starts and with more moves of anions, for the surface with 1 CH₃COO on its Al atom and 1 H on its O atoms and the surface with 2 CH₃COO on its Al atom and 2 H on its O atoms. Molecules' shapes and spins were searched with the learned potential OrbMol-v2. DFT relaxed the lowest one or few of each, and its own lowest is given. A lower form may exist."}, "known_errors": ["This sort missed our check against whether acetylacetone etches oxide powders continuously, a little or not at all, which tests only an order. Over 9 cases, the energy of an atom's whole removal from one flat face in r²SCAN+rVV10 put 7 of 20 like pairs (35%) in the measured order, where the mark was 75% and chance gives 50%. So these energies alone don't tell which oxides an acid etches. No other acid was tested. Split afterwards, 4 of 6 pairs of one valence were right, but only 3 of the other 14. The likely reason is that these energies lack the entropy of the gas that is used up, and so favour a metal that takes more ligands.", "A search with twice the effort and another seed led DFT to a form of one of the changed surfaces over 0.1 eV lower in 11 of 46 repeated cases (by up to 1.33 eV). Those repeats were made without any deeper search. On halides, slabs with 1.5 to 2.1 times the atoms changed 12 cases' energies by 0.076 eV on average (2.1% of their mean size), and by at most 0.22. VASP, on the same structures and where it found the same total moments, changed 26 cases' energies by 0.035 eV on average (1.3% of their mean size), and by at most 0.18. A finer k-mesh changed 24 cases' energies by 0.007 eV on average (0.2% of their mean size), and by at most 0.08.", "With two or more ligands on the atom, one search alone can miss a far lower form. ", "Molecules and crystals passed our check of the changes between like cases, against measured or tabulated enthalpies, which include the vibrations that these energies lack. r²SCAN+rVV10's mean errors, with their shares of the enthalpies' mean size, were 0.17 eV (5%) for 19 sublimations of halides, 0.10 eV (9%) for 13 gaseous dimers and adducts, 0.31 eV (33%) for 9 gas reactions that each exchange two to four F for Cl (half of it from InF₃ alone) and 0.33 eV (35%) for 4 reactions that form gaseous acetylacetonates. In the first two groups its values mostly lie above the enthalpies. On r²SCAN+rVV10's structures the four shares were 4, 8, 50 and 52% in HSE06-D3(BJ); 11, 10, 39 and 46% in rev-vdW-DF2; 43, 42, 41 and 53% in RPBE; 4, 5, 35 and 24% in ωB97M-V.", "Energies are electronic ones, extrapolated to no smearing, with no zero-point, thermal or entropy terms and no spin–orbit coupling. They hold for this slab and coverage, and the slab's size wasn't varied for this case.", "These are differences between minima. No barrier was calculated, nor any decomposition of the ligands, and each gas is the one written molecule, though some would condense or form larger ones."], "values": [{"quantity": "energy to take up the last ligand from its acid", "definition": "[the surface with 1 CH₃COO on its Al atom and 1 H on its O atoms] + CH₃COOH → [the surface with 2 CH₃COO on its Al atom and 2 H on its O atoms]", "eV": {"r²SCAN+rVV10": -3.52, "HSE06-D3(BJ)": -3.45, "rev-vdW-DF2": -3.18, "RPBE": -2.1, "ωB97M-V": -3.52}, "agreement": "The 4 methods with dispersion agree on the sign, and span 0.34 eV, or 10% of r²SCAN+rVV10's value. RPBE, without dispersion, has the same sign as r²SCAN+rVV10."}], "notes": ["With 2 CH₃COO, 1 of the surface's own O has changed site. That state's energy includes this, on which the methods can differ much.", "With 2 CH₃COO, the Al atom has moved 2.8 Å from its site."], "states": {"about": "All of these are r²SCAN+rVV10's, unless a key names another method. An atom's number is its place in the cell, and a bonded neighbour is any atom within about 1.3 times the sum of the covalent radii. A slab's gap and edges are those of the whole thin slab at its k-points, surface states and underside included, so they aren't the material's own. The dipole is the whole cell's, and is positive where its positive end is on top. Numbers differ from state to state. Positions are those of the reacting atom, its ligands and their bonded neighbours, or of the atoms around a vacancy, with the vacuum along +z.", "each": [{"state": "the starting surface", "formula": "Al₅₆O₈₄", "bonded_neighbours_Å": {"Al139": "O130 1.69, O126 1.69, O118 1.69"}, "bonds_that_tie_it_to_the_surface_Å": {"Al139": [1.69, 1.69, 1.69]}, "bader_charges_e": {"Al139": 2.55}, "gap_eV": {"r²SCAN+rVV10": 5.37, "HSE06-D3(BJ)": 6.18}, "band_edges_from_the_vacuum_eV": {"r²SCAN+rVV10": {"highest_filled": -6.65, "lowest_empty": -1.28}, "HSE06-D3(BJ)": {"highest_filled": -7.37, "lowest_empty": -1.19}}, "dipole_e_Å": 0.01, "positions_Å": "O118 10.56 3.56 12.62; O126 8.71 5.81 12.62; O130 7.69 3.08 12.62; Al139 8.98 4.15 12.76"}, {"state": "the surface with 1 CH₃COO on its Al atom and 1 H on its O atoms", "formula": "Al₅₆C₂H₄O₈₆", "other_starts_relaxed_by_dft_lie_higher_by_eV": [0.18, 0.37, 0.39, 0.42], "bonded_neighbours_Å": {"Al139": "O126 1.70, O118 1.73, O141 1.79, O133 1.81", "H148": "O130 0.96"}, "bonds_that_tie_it_to_the_surface_Å": {"Al139": [1.7, 1.73, 1.81]}, "ligands'_bonds_to_metal_atoms_Å": ["CH₃COO: O141–Al139 1.79, O144–Al135 1.85"], "rise_from_its_starting_place_Å": 0.71, "bader_charges_e": {"Al139": 2.58, "O141": -1.39, "O144": -1.36, "sum over the ligands": -0.87}, "gap_eV": {"r²SCAN+rVV10": 4.14, "HSE06-D3(BJ)": 5.36}, "dipole_e_Å": 0.52}, {"state": "the surface with 2 CH₃COO on its Al atom and 2 H on its O atoms", "formula": "Al₅₆C₄H₈O₈₈", "other_starts_relaxed_by_dft_lie_higher_by_eV": [0.29, 0.35, 0.6], "bonded_neighbours_Å": {"Al139": "O130 1.81, O145 1.86, O116 1.87, O150 1.88, O119 1.97, O123 2.02", "H141": "O118 0.97", "H149": "O119 0.96"}, "bonds_that_tie_it_to_the_surface_Å": {"Al139": [1.81, 1.87, 1.97, 2.02]}, "ligands'_bonds_to_metal_atoms_Å": ["CH₃COO: O142–Al136 1.82, O145–Al139 1.86", "CH₃COO: O150–Al139 1.88, O153–Al105 2.11, O153–Al112 1.90"], "rise_from_its_starting_place_Å": 1.09, "bader_charges_e": {"Al139": 2.61, "O142": -1.37, "O145": -1.37, "O150": -1.34, "O153": -1.42, "sum over the ligands": -1.77}, "gap_eV": {"r²SCAN+rVV10": 4.73, "HSE06-D3(BJ)": 5.98}, "band_edges_from_the_vacuum_eV": {"r²SCAN+rVV10": {"highest_filled": -5.94, "lowest_empty": -1.21}, "HSE06-D3(BJ)": {"highest_filled": -6.73, "lowest_empty": -0.75}}, "dipole_e_Å": 0.37, "positions_Å": "Al105 9.94 6.79 11.41; Al112 7.14 6.21 11.69; O116 6.01 5.08 12.52; O118 10.50 3.55 12.61; O119 5.04 4.94 14.70; O123 5.15 2.73 12.79; O130 7.58 3.16 12.61; Al136 5.37 1.00 13.17; Al139 6.45 3.85 13.85; H141 9.55 3.72 12.70; O142 5.43 0.88 14.99; C143 6.09 1.66 15.73; C144 6.33 1.22 17.14; O145 6.56 2.76 15.35; H146 5.38 0.93 17.59; H147 6.81 2.00 17.72; H148 6.96 0.33 17.12; H149 4.49 4.63 15.42; O150 7.75 4.97 14.62; C151 8.64 5.65 14.06; C152 9.68 6.24 14.93; O153 8.65 5.81 12.77; H154 9.97 7.23 14.57; H155 10.56 5.60 14.87; H156 9.31 6.26 15.95"}, {"state": "CH₃COOH", "formula": "C₂H₄O₂", "bonded_neighbours_Å": {"H1": "O2 0.97"}, "bader_charges_e": {"H1": 0.59, "O5": -1.23}}]}, "run_times": ["r²SCAN+rVV10 relaxation in our DFT code, with the learned potential PET-MAD choosing the steps, 10 runs (140 to 156 atoms): 36 to 246 s each on 16 vCPUs (AMD EPYC, Intel Xeon).", "r²SCAN+rVV10 single point in our DFT code, with a search for lower electronic states, 10 runs (140 to 156 atoms): 47 to 296 s each on 16 vCPUs (AMD EPYC, Intel Xeon).", "search for low forms with the learned potential PET-MAD and D3(BJ), 6 runs (142 to 156 atoms): 1,704 to 5,005 s each on 16 vCPUs (AMD EPYC, Intel Xeon).", "search for low forms with the learned potential PET-MAD and D3(BJ) (140 atoms): 2,277 s on 32 vCPUs (Intel Xeon).", "rev-vdW-DF2 single point in our DFT code, with a search for lower electronic states, 3 runs (140 to 156 atoms): 32 to 78 s each on 16 vCPUs (AMD EPYC, Intel Xeon).", "RPBE single point in our DFT code, with a search for lower electronic states, 3 runs (140 to 156 atoms): 20 to 52 s each on 16 vCPUs (AMD EPYC, Intel Xeon).", "HSE06-D3(BJ) single point in our DFT code, with a search for lower electronic states (140 atoms): 16 s on one H200.", "ωB97M-V single point in our DFT code, with a search for lower electronic states (140 atoms): 20 s on one H200.", "HSE06-D3(BJ) single point in our DFT code, with a search for lower electronic states (148 atoms): 17 s on one H100.", "ωB97M-V single point in our DFT code, with a search for lower electronic states (148 atoms): 34 s on one H100.", "HSE06-D3(BJ) single point in our DFT code, with a search for lower electronic states (156 atoms): 285 s on 16 vCPUs (AMD EPYC).", "ωB97M-V single point in our DFT code, with a search for lower electronic states (156 atoms): 999 s on 16 vCPUs (Intel Xeon).", "search for a molecule's low forms with the learned potential OrbMol-v2 (8 atoms): 14 s on 8 vCPUs (Intel Xeon).", "r²SCAN+rVV10 relaxation of a molecule in our DFT code, with the learned potential OrbMol-v2 choosing the steps (8 atoms): 18 s on 16 vCPUs (AMD EPYC).", "r²SCAN+rVV10 single point of a molecule in our DFT code, with a search for lower electronic states (8 atoms): 40 s on 8 vCPUs (AMD EPYC).", "rev-vdW-DF2 single point of a molecule in our DFT code, with a search for lower electronic states (8 atoms): 25 s on 8 vCPUs (AMD EPYC).", "RPBE single point of a molecule in our DFT code, with a search for lower electronic states (8 atoms): 12 s on 8 vCPUs (AMD EPYC).", "HSE06-D3(BJ) single point of a molecule in our DFT code, with a search for lower electronic states (8 atoms): 28 s on 8 vCPUs (AMD EPYC).", "ωB97M-V single point of a molecule in our DFT code, with a search for lower electronic states (8 atoms): 117 s on 8 vCPUs (AMD EPYC)."]}